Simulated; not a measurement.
{"formula": "RbTiI3", "space_group": "P1", "property": "magnetic ground state among collinear orders", "method": {"name": "r²SCAN+U+rVV10 (U = 1.4 eV on Ti)", "program": "dft", "known_error": "On oxides and halides with a U in our tests, it told rightly whether a magnet has a net moment or is an antiferromagnet in 158 of 184, missed measured ordered moments by 0.3 μB on average, and gave an order to 10 of 11 that really have none. Its competing phases and elements may have used any of our builds. Put on one zero, their energies agreed within 0.13 meV per atom in nine of ten, but about one magnetic run in fifty ended in another state."}, "notes": ["The moments are spins alone, and a site's is that within a sphere whose radius is about 0.4 of its atom's shortest bond.", "A label such as Ti5 counts that element's sites, in the structure's order.", "The values with spin–orbit coupling rest on a further run, with no atom moved and the spins started along c. All the others leave it out.", "In our tests on five chlorides and bromides, the gap in r²SCAN with a U was up to 1.5 eV too narrow.", "With a U, an order of the d orbitals can distort a crystal far more than it really does."], "caution": "Some of these results are doubtful; see the notes after them.", "structure": {"cell": {"a": 6.936, "b": 13.943, "c": 24.178, "alpha": 89.93, "beta": 89.96, "gamma": 89.87}, "sites": [["Rb", "1a", 0, 0, 0], ["Rb", "1a", 0.0001, 0.0038, 0.3411], ["Rb", "1a", 0.0014, 0.4893, 0.1717], ["Rb", "1a", 0.0006, 0.4988, 0.4996], ["Rb", "1a", 0.0011, 0.5037, 0.8405], ["Rb", "1a", 0.003, 0.9909, 0.6715], ["Rb", "1a", 0.4977, 0.6574, 0.0002], ["Rb", "1a", 0.5003, 0.1584, 0.5008], ["Rb", "1a", 0.5004, 0.6728, 0.6698], ["Rb", "1a", 0.5006, 0.1733, 0.1704], ["Rb", "1a", 0.5033, 0.6624, 0.341], ["Rb", "1a", 0.5041, 0.164, 0.8407], ["Ti", "1a", 0.1991, 0.831, 0.5036], ["Ti", "1a", 0.1995, 0.331, 0.0039], ["Ti", "1a", 0.2006, 0.8314, 0.8373], ["Ti", "1a", 0.204, 0.3312, 0.3374], ["Ti", "1a", 0.3539, 0.3314, 0.671], ["Ti", "1a", 0.3551, 0.8313, 0.171], ["Ti", "1a", 0.6984, 0.8313, 0.8374], ["Ti", "1a", 0.7012, 0.8308, 0.5035], ["Ti", "1a", 0.7017, 0.3311, 0.0036], ["Ti", "1a", 0.7017, 0.3312, 0.3375], ["Ti", "1a", 0.8539, 0.3312, 0.671], ["Ti", "1a", 0.8551, 0.8311, 0.171], ["I", "1a", 0.1038, 0.2704, 0.58], ["I", "1a", 0.1041, 0.4982, 0.6865], ["I", "1a", 0.1048, 0.7719, 0.0796], ["I", "1a", 0.1054, 0.9979, 0.1873], ["I", "1a", 0.1066, 0.2231, 0.7462], ["I", "1a", 0.108, 0.7219, 0.2456], ["I", "1a", 0.4468, 0.9277, 0.4237], ["I", "1a", 0.4473, 0.9321, 0.7584], ["I", "1a", 0.4494, 0.4052, 0.0911], ["I", "1a", 0.4489, 0.4269, 0.9233], ["I", "1a", 0.449, 0.8979, 0.9274], ["I", "1a", 0.4499, 0.6627, 0.4958], ["I", "1a", 0.4506, 0.1629, 0.9949], ["I", "1a", 0.4508, 0.4311, 0.258], ["I", "1a", 0.4508, 0.9042, 0.5914], ["I", "1a", 0.4522, 0.3987, 0.4272], ["I", "1a", 0.4517, 0.6627, 0.8256], ["I", "1a", 0.4552, 0.1625, 0.3263], ["I", "1a", 0.603, 0.4391, 0.5956], ["I", "1a", 0.604, 0.9405, 0.0962], ["I", "1a", 0.6053, 0.1644, 0.6552], ["I", "1a", 0.6063, 0.3923, 0.7619], ["I", "1a", 0.6066, 0.6646, 0.1543], ["I", "1a", 0.6073, 0.8907, 0.2623], ["I", "1a", 0.9458, 0.9995, 0.8458], ["I", "1a", 0.9492, 0.4994, 0.3454], ["I", "1a", 0.949, 0.7592, 0.7493], ["I", "1a", 0.9488, 0.763, 0.414], ["I", "1a", 0.949, 0.9996, 0.515], ["I", "1a", 0.9504, 0.2302, 0.0828], ["I", "1a", 0.9495, 0.4996, 0.0159], ["I", "1a", 0.9513, 0.2625, 0.9144], ["I", "1a", 0.9509, 0.7353, 0.9177], ["I", "1a", 0.9524, 0.258, 0.2498], ["I", "1a", 0.952, 0.7292, 0.5822], ["I", "1a", 0.9542, 0.2362, 0.4181]], "relaxed_in": "r²SCAN+U+rVV10 (U = 1.4 eV on Ti)", "starting_structure": "a measured one from the Crystallography Open Database"}, "values": {"magnetic_order": "ferrimagnetic", "kind_of_order_is_decided_in_this_method": true, "net_moment_μB_per_formula_unit": 0.0, "site_moments_μB": {"Ti5": 1.66, "Ti6": -1.66, "Ti11": -1.66, "Ti12": 1.66, "Ti3": 1.67, "Ti4": -1.67, "Ti8": -1.67, "Ti9": 1.67, "Ti1": 1.66, "Ti2": -1.67, "Ti7": -1.66, "Ti10": 1.66}, "with_spin_orbit": {"sizes_of_spin_moments_μB": {"Ti": 1.66}}, "without_it_on_the_same_k_points": {"sizes_of_spin_moments_μB": {"Ti": 1.66}}, "list_of_orders": [{"order": "spins opposed in all of the Ti–Ti pairs at 3.51 Å, all at 8.01 Å and none at 8.09 Å", "energy_meV_per_magnetic_atom": -37}, {"order": "the ground state's order (spins opposed in all of the Ti–Ti pairs at 3.51 Å, 2/3 at 8.01 Å and none at 8.09 Å)", "energy_meV_per_magnetic_atom": -37}, {"order": "spins opposed in all of the Ti–Ti pairs at 3.51 Å, none at 8.01 Å and all at 8.09 Å", "energy_meV_per_magnetic_atom": -36}, {"order": "spins opposed in all of the Ti–Ti pairs at 3.51 Å, 1/3 at 8.01 Å and all at 8.09 Å", "energy_meV_per_magnetic_atom": -36}, {"order": "parallel spins", "energy_meV_per_magnetic_atom": 0}]}, "ground_state": {"method": "r²SCAN+U+rVV10", "program": "dft", "energy_above_hull_meV_per_atom": 0}, "notes_on_the_results": {"notes": ["By their coarse meshes of k-points, the list's energies can be several meV off.", "The crystal's structure is within 0.1 Å of space group P6_3.", "The crystal's relaxation began in space group P6_3cm with 30 atoms in the primitive cell, and didn't keep that symmetry.", "Its opposed Ti moments are equal, as in an antiferromagnet, and it counts as ferrimagnetic only because no symmetry relates their sites. Spins are opposed in all of the Ti10–Ti4 pairs at 3.45 Å and in all of the Ti1–Ti8 pairs at 3.45 Å.", "This is the lowest state found from 45 collinear starts. The list's distances and energies, per Ti, are from rougher runs with fewer k-points, on the structure relaxed from parallel spins. With the two compared states relaxed and with the full k-points, this state lies 39 meV per Ti below parallel spins. The order that is lowest in the list was relaxed too, and ended clearly higher. The list leaves out further states, from −36 up.", "The electrons with a U may settle in several states, and this is the lowest that a search found in this cell. The orbitals with a U have less symmetry than the starting structure, and the atoms were free to follow. A run that starts from free atoms' orbitals, with high parallel spins, ends instead in a metal. Before DFT's relaxation, which may have begun from a structure that a learned potential had relaxed, that lies 24 meV per atom above the lowest state that a search of the orbitals finds."]}}